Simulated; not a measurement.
{"formula": "Li2Tl3MoF9", "space_group": "P-3m1", "property": "magnetic ground state among collinear orders", "method": {"name": "r²SCAN+U (U = 2.7 eV on Mo)", "program": "dft", "known_error": "On oxides and halides with a U in our tests, it told rightly whether a magnet has a net moment or is an antiferromagnet in 158 of 184, missed measured ordered moments by 0.3 μB on average, and gave an order to 10 of 11 that really have none. Its competing phases and elements may have used any of our builds. Put on one zero, their energies agreed within 0.13 meV per atom in nine of ten, but about one magnetic run in fifty ended in another state."}, "notes": ["The moments are spins alone, and a site's is that within a sphere whose radius is about 0.4 of its atom's shortest bond. That holds only a third to three quarters of a 4d or 5d ion's spin.", "The values with spin–orbit coupling rest on a further run, with no atom moved and the spins started along c. All the others leave it out.", "The gap in r²SCAN+U may be too narrow, but a U on Mo or W can also open a gap in a crystal that is really a metal."], "caution": "Some of these results are doubtful; see the notes after them.", "structure": {"cell": {"a": 5.864, "c": 7.49}, "sites": [["Li", "2d", "1/3", "2/3", 0.1249], ["Tl", "1a", 0, 0, 0], ["Tl", "2d", "1/3", "2/3", 0.72], ["Mo", "1b", 0, 0, 0.5], ["F", "3e", 0.5, 0, 0], ["F", "6i", 0.1547, 0.8453, 0.3408]], "relaxed_in": "r²SCAN+U (U = 2.7 eV on Mo)", "starting_structure": "a calculated one from the Alexandria database"}, "values": {"magnetic_order": "ferromagnetic", "kind_of_order_is_decided_in_this_method": false, "net_moment_μB_per_formula_unit": 2.0, "magnetisation_T": 0.1, "site_moments_μB": {"Mo": 1.13}, "with_spin_orbit": {"sizes_of_spin_moments_μB": {"Mo": 1.12}, "net_spin_moment_μB_per_formula_unit": 2.0}, "without_it_on_the_same_k_points": {"sizes_of_spin_moments_μB": {"Mo": 1.13}, "net_spin_moment_μB_per_formula_unit": 2.0}, "list_of_orders": [{"order": "spins opposed in 2/3 of the Mo–Mo pairs at 5.86 Å and all at 7.49 Å", "energy_meV_per_magnetic_atom": -0.1}, {"order": "spins opposed in none of the Mo–Mo pairs at 5.86 Å and all at 7.49 Å", "energy_meV_per_magnetic_atom": -0.1}, {"order": "spins opposed in 2/3 of the Mo–Mo pairs at 5.86 Å and none at 7.49 Å", "energy_meV_per_magnetic_atom": -0.1}, {"order": "parallel spins", "energy_meV_per_magnetic_atom": 0}]}, "ground_state": {"method": "r²SCAN+U", "program": "dft", "energy_above_hull_meV_per_atom": 30}, "notes_on_the_results": {"notes": ["By their coarse meshes of k-points, the list's energies can be several meV off.", "The lowest orders that were compared lie within 1 meV per magnetic atom of each other, so in this method the crystal would order only below about 10 K, if at all, unless other pairs of spins couple more strongly.", "The magnetic order is undecided, since the lowest states are too close to rank with confidence. One of them has opposed spins and no net moment, and the values are for another.", "No state is clearly lower than this one, of those found from five collinear starts. The list's distances and energies, per Mo, are from rougher runs with fewer k-points, on the structure relaxed from parallel spins. With the full k-points, and relaxed only where that promised a gain, the best other state lies 0.1 meV per Mo lower. That is so slight that parallel spins are shown by convention. The gap depends on the order: in r²SCAN+U and on the same k-points, another state, with opposed spins and no net moment, has a gap that is 0.09 eV wider. The list leaves out the state without moments, which lies at +2140.", "The electrons with a U may settle in several states, and this is the lowest that a search found in this cell."]}}